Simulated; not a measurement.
{"formula": "LiNbO3", "space_group": "R3c", "property": "point defect", "of": {"defect": "La on Li's site"}, "method": {"name": "HSE06 supercell at one k-point, with the atoms relaxed from where r²SCAN left them after a search in PBEsol, and corrected for its size, with r²SCAN's changes of energy in a larger supercell of 190 atoms", "program": "VASP 6.6.1, with our DFT code for the band gap and the permittivities, and pydefect 0.10.1 for the correction", "known_error": "This sort of defect wasn't checked systematically, but donors' levels deeper than 0.1 eV were 0.3 eV from measured ones on average, and anion vacancies' 0.5 eV; those tests had no larger supercell and no relaxation in the hybrid. This method failed a later check on impurities of many sorts, though it would have passed without the cases in Ge. It missed 11 of 52 measured levels, and we allowed at most a fifth. With each missed one put at a band edge, it was off by 17% of the gap on average, and a guess of mid-gap by 24%. That leaves out 54 more, which it hadn't settled or hadn't been run for. Of the 33 in hosts other than Ge it missed 2, and was off by 9%, against that guess's 24%."}, "notes": ["Charges from +3 to 0 were calculated, in a supercell of 80 atoms whose images lie 10.3 Å apart. There, at one mean-value k-point, away from Γ, VASP relaxed 14 defect structures with PBEsol, and then, with r²SCAN, the best at each charge that the defect held. A relaxation stops, often at its first step in the second functional, once it is predicted to gain under 4 meV more in the first or 8 meV in the second, and that gain is counted. One that runs out of steps may have up to 50 meV left. The size correction (after Kumagai and Oba) uses a static permittivity of 24 to 39 by axis.", "Where La has a partly filled d or f shell, its levels are less sure, since its starting structures and spins come from semilocal functionals, and a hybrid too can misplace such a shell.", "Only the nearest neighbours are listed, so longer bonds may be left out.", "The remaining notes are on the crystal's structure and ground state.", "In a wide-gap oxide of Ti, V, Nb, Ta, Mo or W, the gap in r²SCAN is typically 0 to 15% below the measured edge of absorption, by our tests."], "caution": "Some of these results are doubtful; see the notes after them.", "structure": {"cell": {"a": 5.137, "c": 13.885}, "sites": [["Li", "6a", 0, 0, 0], ["Nb", "6a", 0, 0, 0.2178], ["O", "18b", 0.0448, 0.3436, 0.2808]], "relaxed_in": "r²SCAN", "starting_structure": "a measured one from the Crystallography Open Database"}, "values": {"host_band_gap_eV": 5.12, "stable_charges": [3, 2, 1, 0], "further_charges_may_be_stable": true, "transition_levels": [{"charges": "+3/+2", "above_valence_band_eV": 0.7, "below_conduction_band_eV": 4.42}, {"charges": "+2/+1", "above_valence_band_eV": 4.28, "below_conduction_band_eV": 0.84}, {"charges": "+1/0", "above_valence_band_eV": null, "below_conduction_band_eV": null}]}, "ground_state": {"method": "r²SCAN", "program": "our DFT code", "energy_above_hull_meV_per_atom": 0, "magnetic_order": "none"}, "notes_on_the_results": {"notes": ["VASP then relaxed the perfect cell and three of the defect's structures in HSE06, on the same lattice. The perfect cell's atoms moved by up to 0.03 Å, which gained 0.18 eV, and the defect's structures were given the same moves beforehand. The valence-band top is the perfect cell's highest level, moved by r²SCAN's step from its k-point to the true top. The gap of 5.12 eV is HSE06's by our DFT code on r²SCAN's structure, plus the 0.09 eV by which relaxing widened it at the cell's k-point.", "With r²SCAN, VASP also relaxed the states that are stable or nearly so in a larger supercell, of 190 atoms whose images lie 13.7 Å apart, and corrected them likewise. That changed their energies by +0.21 eV at +3, +0.10 eV at +2 and 0.00 eV at +1. HSE06 wasn't run in that cell, and its energies at those charges are given the same changes. A still larger cell might move a level by up to as much again, either way.", "As the Fermi level rises through the gap, the defect's charge goes from +3 to +2, then +1, then 0. (+3/+2) lies 0.70 eV above the valence-band top and 4.42 eV below the conduction-band bottom. (+2/+1) lies 4.28 eV above the valence-band top and 0.84 eV below the conduction-band bottom. (+1/0) isn't settled: at a charge of 0, a further electron may well be held like the one before it, but this method can't show by how much. It isn't known whether the defect can turn negative.", "Counting from the valence-band top, the study from r²SCAN's energies, in HSE06's gap of 5.03 eV on r²SCAN's structure, has (+3/+2) at 0.74 eV; (+2/+1) at 4.35 eV; (+1/0) not settled. That study's energy at a charge of +1 isn't plain r²SCAN's, whose self-interaction tends to spread a carrier. The trapped electron's energy is taken from its orbital, as calculated in the same structure without that carrier. Not all of that study's levels are settled.", "At a charge of +2, it has 6 O at 2.25 to 2.56 Å, where Li had 6 O at 2.07 to 2.25 Å, and lies 0.5 Å off the site. At a charge of +1, with one unpaired electron and 49% of the atoms' spin on two Nb, it has 7 O at 2.25 to 2.75 Å, where Li had 6 O at 2.07 to 2.25 Å, and lies 0.6 Å off the site. At a charge of +3, with one unpaired electron and 68% of the atoms' spin on one O, it has 6 O at 2.26 to 2.60 Å, where Li had 6 O at 2.07 to 2.25 Å, and lies 0.6 Å off the site.", "The defect's own relaxation in HSE06 gained 0.12 eV at +3, 0.06 eV at +2 and 0.06 eV at +1. At a charge of +1 a carrier has a wide orbital, which in so small a cell gains up to 0.15 eV too much by exchange with itself, so it may be bound that much less. With self-interaction taken out, the study in r²SCAN traps an electron 0.68 eV from the conduction-band bottom, at a charge of +1. Methods can differ by half an eV or more on such a carrier, even on one structure.", "The following capture's numbers are only for information, and aren't settled, since a carrier has a wide orbital, which so small a cell confines. At a charge of +1 the defect can capture a hole from the valence-band top, which frees 4.28 eV. The atoms then move, by 1.6 amu^½ Å in mass-weighted distance, and give 0.48 eV to phonons, so the emission peaks at 3.80 eV. Of that relaxation, 0.24 eV is the correction for the cell's size, mostly for the ions' polarisation beyond it. The motion and its forces are only those within the cell. By the forces that set off that motion, the phonons' mean energy is 68 meV, and so the Huang–Rhys factor is 7.1. That makes the band 0.43 eV wide at half its height in the cold, and 0.46 eV at 300 K. The two states' parabolas cross 7.5 eV up, which is the classical barrier to capture without light. Any error in HSE06's gap passes into these energies.", "The larger supercell lowers the level (+2/+1) by 0.10 eV, or 2% of the gap. That move may be false, since the change at +1 is that of a trapped carrier, where the hybrid's has a wide orbital. In the study in r²SCAN, the last hole at a charge of +3 is bound hardly more deeply, if at all, than one that traps itself in the perfect crystal, which gains 0.73 eV with its self-interaction avoided. So it may belong or pass to the host, and that charge may not be stable. In such a compound of Nb, HSE06's gap may be too wide as well as too narrow, and the levels' depths err with it.", "The functionals r²SCAN, HSE06 and DD-RSH-CAM agree that this defect can turn positive (a donor level), but not on its charges: in r²SCAN it is stable at a charge of +3, +2 and +1; in HSE06 and DD-RSH-CAM at +3, +2, +1 and 0. A level counts here however deep it is, and needn't dope the crystal. In r²SCAN a state at a disputed charge isn't counted, so that difference may not be real. Further charges may be stable in each. Of the levels that can be compared, (+3/+2) differs most: r²SCAN, HSE06 and DD-RSH-CAM put it 15%, 14% and 27% of the way up their gaps, and differ by 13% of the gap. Levels that aren't settled in r²SCAN, HSE06 or DD-RSH-CAM are left out of this comparison, and the functionals may differ more on those. These results aren't independent: each hybrid starts from r²SCAN's structures and spins and tries no other charge, and r²SCAN takes HSE06's band edges.", "Across a series of dopants on Li's site in this crystal, r²SCAN, HSE06 and DD-RSH-CAM mostly agree on the trend of the levels that all three give as values. Among 10 dopants, 13 pairs of those levels have the same charges and lie at least 5% of the gap apart in some functional, and all three put 11 of these pairs in the same order. That leaves out any level that one of them doesn't settle, on which they may agree less. On whether a dopant can turn positive, negative, both or neither anywhere in the gap, they agree for 7 of the 7 whose stable charges all three give."]}, "run_times": {"this_property": ["Our DFT code, r²SCAN single point (10 atoms, 108 k-points): 6 s on 4 vCPUs (AMD EPYC).", "Our DFT code, HSE06 single point with band energies (10 atoms, 4×4×4 k-mesh, bands at 5 k-points): 23 s on 16 vCPUs (AMD EPYC).", "Our DFT code, r²SCAN single point with band energies (10 atoms, 6×6×6 k-mesh, bands at 4 k-points): 8 s on 4 vCPUs (AMD EPYC).", "Our DFT code, r²SCAN DFPT Γ-point phonons, permittivity and Born charges with their ground state (10 atoms, 108 k-points, further k-points of its own for the field's response): 26 s on 4 vCPUs (AMD EPYC 9R45).", "pydefect, finite-size charge corrections, 25 runs: 2 to 5 s each on 4 vCPUs, summing to 60 s.", "Its runs, timed or not, include those on the perfect crystal, and the semilocal search for the defect's structures."]}}